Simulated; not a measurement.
{"formula": "HfAl3", "space_group": "Pm-3m", "property": "shifts of the vibrations at Γ with pressure", "method": {"name": "harmonic modes at Γ, from force constants by perturbation theory in r²SCAN, in cells with 2% less and more volume, with the shape and atoms relaxed", "program": "The DFT code, with our own scripts for the modes and their slopes", "known_error": "In our only test on a metal, Sb, the slope was nearly twice the measured one, while in 14 insulators without moments, half of 62 measured slopes, all under 10 cm⁻¹ per GPa, were met within 0.4."}, "notes": ["A Grüneisen parameter is −d ln ν/d ln V, and a slope is that times the frequency over the bulk modulus, both at zero pressure and 0 K.", "In our tests on 20 non-magnetic metals in r²SCAN, 1.5 times the k-points along each axis changed the highest line's Grüneisen parameter by 3% or less in 18, and by 10 and 14% in the other two.", "In our tests, two codes' Grüneisen parameters differed by up to 0.15 for lines above 170 cm⁻¹, and mostly by up to 0.4 for those from 90 to 150, and none under 90 was compared.", "The k-points can move a metal's low modes far: in our tests a denser mesh raised one by half in one metal, and made a large imaginary one real in another.", "The values leave out spin–orbit coupling."], "caution": "Some of these results are doubtful; see the notes after them.", "values": {"highest_mode_slope_cm-1_per_GPa": 5.0, "highest_mode_gruneisen_parameter": 1.73, "least_gruneisen_parameter_of_modes_from_50_cm-1": 1.53, "modes": [{"frequency_cm-1": 207, "symmetry": "T1u", "allowed_in": "infrared", "gruneisen_parameter": 1.57, "slope_cm-1_per_GPa": 2.9, "kinetic_energy_and_motion": "Al 77%, Hf 23%"}, {"frequency_cm-1": 295, "symmetry": "T2u", "allowed_in": "neither Raman nor infrared", "gruneisen_parameter": 1.53, "slope_cm-1_per_GPa": 4.0, "kinetic_energy_and_motion": "Al 100%"}, {"frequency_cm-1": 326, "symmetry": "T1u", "allowed_in": "infrared", "gruneisen_parameter": 1.73, "slope_cm-1_per_GPa": 5.0, "kinetic_energy_and_motion": "Al 92%"}], "bulk_modulus_GPa": 113}, "structure": {"cell": {"a": 4.062}, "sites": [["Hf", "1a", 0, 0, 0], ["Al", "3c", 0, 0.5, 0.5]], "relaxed_in": "r²SCAN", "starting_structure": "a calculated one from the Open Quantum Materials Database"}, "ground_state": {"method": "r²SCAN", "program": "dft", "energy_above_hull_meV_per_atom": 30, "magnetic_order": "none"}, "notes_on_the_results": {"notes": ["If it's really a metal, free electrons largely hide the infrared lines.", "A separate calculation of its harmonic spectrum, by frozen waves, found no imaginary mode at its own wavevectors.", "The remaining notes are on the crystal's structure and ground state.", "The crystal lies 30 meV per atom above another structure of this formula, one from the Materials Project in space group I4/mmm."]}, "run_times": {"this_property": ["r²SCAN relaxation in a fixed cell, 3 runs (4 atoms, 3,456 k-points, 1 step): 12 s each on 4 vCPUs (Intel Xeon), summing to 36 s.", "r²SCAN DFPT Γ-point phonons with their ground state, 3 runs (4 atoms, 3,456 k-points): 53 to 58 s each on 16 vCPUs (AMD EPYC), summing to 2.8 min.", "Together these used 47 vCPU-minutes."]}}